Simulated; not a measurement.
{"formula": "InS", "space_group": "R3m", "property": "point defect", "of": {"defect": "interstitial H"}, "method": {"name": "r²SCAN+rVV10 supercell at one k-point, searched from several starting structures in PBEsol, corrected for its size, and set against HSE06's band edges", "program": "VASP 6.6.1, with our DFT code for the band edges and the permittivity, and pydefect 0.10.1 for the correction", "known_error": "Hydrogen's levels were 0.07 eV from measured ones on average in eight semiconductors; formation energies were 0.5 eV off for Schottky and Frenkel pairs, nearly all in halides, and a like calculation of neutral oxygen vacancies was 0.8 eV off."}, "notes": ["Charges from +1 to −1 were calculated, in a supercell of 48 atoms whose images lie 11.4 Å apart. There, at one mean-value k-point, away from Γ, VASP relaxed 15 defect structures with PBEsol, and then, with r²SCAN+rVV10, the best at each charge that the defect held. A relaxation stops, often at its first step in the second functional, once it is predicted to gain under 4 meV more in the first or 8 meV in the second, and that gain is counted. One that runs out of steps may have up to 50 meV left. The size correction (after Kumagai and Oba) uses a static permittivity of 6.7 to 9.8 by axis.", "H₂ is taken as no richer than at 1000 K and 1 bar, and all else is at 0 K. Steam and hydrogen's other gaseous compounds are counted only as solids at 0 K, so in a crystal that hydrogen reduces easily the true formation energy is higher.", "Only its likeliest places were calculated, so a lower one may have been missed. Only the nearest neighbours are listed, so longer bonds may be left out.", "The remaining notes are on the crystal's structure and ground state.", "The gap in r²SCAN+rVV10 is typically 20 to 30% too narrow, by our tests."], "structure": {"cell": {"a": 3.869, "c": 24.354}, "sites": [["In", "3a", 0, 0, 0], ["In", "3a", 0, 0, 0.1146], ["S", "3a", 0, 0, 0.2853], ["S", "3a", 0, 0, 0.4959]], "relaxed_in": "r²SCAN+rVV10", "starting_structure": "a calculated one from the Open Quantum Materials Database"}, "values": {"host_band_gap_eV": 1.66, "stable_charges": [1, -1], "transition_levels": [{"charges": "+1/-1", "above_valence_band_eV": 1.14, "below_conduction_band_eV": 0.52}], "formation_energy_with_fermi_level_at_valence_band_top_eV": {"+1": 0.62, "0": 2.2, "-1": 2.9}, "formation_energy_with_fermi_level_in_mid_gap_eV": 1.44, "growth_for_these_energies": {"favours_the_defect": "most", "chemical_potentials_from_elements_at_0_K_eV": {"H": -0.71}, "in_equilibrium_with": ["H₂ gas at 1000 K and 1 bar"]}, "capture_of_a_carrier": {"charge_before": 0, "captures": "electron", "zero_phonon_line_eV": 0.96, "relaxation_energy_eV": 0.28, "mean_phonon_energy_meV": 40, "huang_rhys_factor": 7.0, "classical_barrier_to_nonradiative_capture_eV": 0.41, "emission_peak_if_radiative_eV": 0.68, "emission_width_at_300_K_eV": 0.31}}, "ground_state": {"method": "r²SCAN+rVV10", "program": "our DFT code", "energy_above_hull_meV_per_atom": 14, "magnetic_order": "none"}, "notes_on_the_results": {"notes": ["Aligned by the mean electrostatic potential, HSE06's valence-band top lies 0.27 eV below r²SCAN+rVV10's, and its conduction-band bottom 0.16 eV above r²SCAN+rVV10's, whose gap is 1.22 eV with the supercell's settings. Unless it is said below, a deep level stays put while those edges move, so its depth changes by that edge's shift.", "The level (+1/−1) takes more than one electron at once (negative U), and there the charge 0 lies 0.45 eV higher.", "At a charge of +1, it has 1 S at 1.36 Å. At a charge of −1, it has 3 In at 2.14 to 2.28 Å.", "At a charge of 0 the defect can capture an electron from the conduction-band bottom, which frees 0.96 eV. The atoms then move, by 2.1 amu^½ Å in mass-weighted distance, and give 0.28 eV to phonons, so the emission peaks at 0.68 eV. Of that relaxation, 0.09 eV is the correction for the cell's size, mostly for the ions' polarisation beyond it. The motion and its forces are only those within the cell. By the forces that set off that motion, the phonons' mean energy is 40 meV, and so the Huang–Rhys factor is 7.0. That makes the band 0.25 eV wide at half its height in the cold, and 0.31 eV at 300 K. The two states' parabolas cross 0.41 eV up, which is the classical barrier to capture without light. Any error in HSE06's gap passes into these energies. This capture is at the level (0/−1), 0.69 eV above the valence-band top and 0.96 eV below the conduction-band bottom. That isn't among the levels above, since the state at a charge of 0 misses being stable by 0.45 eV where it comes nearest. In that state, with one unpaired electron, it has 6 In at 2.34 to 2.83 Å. Stiff modes rule the phonons' mean energy, so the Huang–Rhys factor is a lower bound. In our tests in GaN, this method's emission peaks were 0.15 to 0.9 eV too low.", "The remaining notes are on the crystal's structure and ground state.", "The crystal lies 14 meV per atom above another structure of this formula, a measured one (COD 1540925) in space group Pnnm."]}, "run_times": {"this_property": ["Our DFT code, r²SCAN single point, 2 runs (4 atoms): 6 s (100 k-points) and 9 s (432 k-points) on 4 vCPUs (AMD EPYC).", "Our DFT code, r²SCAN single point with band energies, 2 runs (4 atoms, 100 k-points): 6 s (bands at 3 k-points) and 9 s (bands at 82 k-points) on 4 vCPUs (AMD EPYC).", "Our DFT code, HSE06 single point with band energies (4 atoms, 196 k-points, bands at 1 k-point): 36 s on 16 vCPUs (AMD EPYC).", "Our DFT code, r²SCAN single point with band energies (4 atoms, 256 k-points, bands at 4 k-points): 6 s on 4 vCPUs (AMD EPYC).", "Our DFT code, r²SCAN DFPT Γ-point phonons, permittivity and Born charges with their ground state (4 atoms, 256 k-points, 1,372-point k-mesh for the density and further k-points of its own for the field's response): 35 s on 16 vCPUs (AMD EPYC).", "pydefect, finite-size charge corrections, 17 runs: 2 to 3 s each on 4 vCPUs (Intel Xeon), summing to 35 s.", "Its runs, timed or not, include those on the perfect crystal, and any on an element, but not those behind its hull of competing phases."]}}